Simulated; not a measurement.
{"formula": "LiBaSF", "space_group": "P4/nmm", "property": "band gap", "method": {"name": "HSE06, without phonons or spin–orbit coupling, but for the values that name the coupling", "program": "dft", "known_error": "In our tests on crystals other than halides to which it gave 4 to 6 eV, HSE06 missed 14 measured band gaps by 0.4 eV on average, nearly always too narrow, and 28 edges of absorption by as much, either way."}, "structure": {"origin_choice": 2, "cell": {"a": 4.177, "c": 9.135}, "sites": [["Li", "2a", 0.75, 0.25, 0], ["Ba", "2c", 0.25, 0.25, 0.3264], ["S", "2c", 0.25, 0.25, 0.8521], ["F", "2b", 0.75, 0.25, 0.5]], "relaxed_in": "r²SCAN", "starting_structure": "a calculated one from the Alexandria database"}, "values": {"band_gap_eV": 4.62, "gap_type": "direct", "valence_top_at": "Γ", "conduction_bottom_at": "Γ", "least_direct_gap_eV": 4.62, "band_gap_with_spin_orbit_eV": 4.58}, "ground_state": {"method": "r²SCAN", "program": "dft", "energy_above_hull_meV_per_atom": 36, "band_gap_eV": 4.08, "magnetic_order": "none"}, "notes_on_the_results": {"notes": ["The gap with spin–orbit coupling is HSE06's, less the 0.04 eV that the coupling takes from the gap in r²SCAN on this structure."]}, "run_times": {"this_property": ["HSE06 single point with band energies (8 atoms, 36 k-points, bands at 2 k-points): 6 s on 16 vCPUs (AMD EPYC).", "r²SCAN+SOC single point with band energies (8 atoms, 64 k-points, with a search for the band edges over many further k-points): 11 s on 16 vCPUs (Intel Xeon).", "Together these used 4.5 vCPU-minutes.", "Of these, the runs added for a study of the band edges with spin–orbit coupling (methods run: r²SCAN+SOC) used 2.9 vCPU-minutes.", "A calculation may also rest on runs that weren't added for it."]}}